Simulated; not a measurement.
{"formula": "AgInHfS4", "space_group": "Imma", "property": "dielectric response", "method": {"name": "r²SCAN perturbation theory, at 0 K", "program": "dft"}, "notes": ["In our tests on crystals that have gaps under 1.5 eV and no Pb or Bi, the electronic permittivity was up to 40% off.", "The indices and the reflectance, at normal incidence, hold well below the gap and above the vibrations, and the polarisability is by Clausius and Mossotti's relation. A single permittivity is a mean over directions, and the single index and the reflectance follow from the mean electronic permittivity. The principal indices are listed lowest first, and the birefringence is their spread.", "Tensors have x along a and y in the plane of a and b, and a Born tensor is that of the atom at its site's listed position, with a row for each direction of the field. An element's sites are numbered in the structure's order.", "The listed frequencies are harmonic, at Γ and transverse, with each degenerate set given once. Stability away from Γ wasn't calculated.", "The values leave out spin–orbit coupling.", "The remaining notes are on the crystal's structure and ground state.", "r²SCAN puts Cu's and Ag's filled d levels too high, so such a compound's gap is typically 0.6 to 1.1 eV too narrow, and can close."], "caution": "Some of these results are doubtful; see the notes after them.", "values": {"static_permittivity": 21.1, "electronic_permittivity": 7.71, "ionic_permittivity": 13.4, "refractive_index": 2.78, "principal_refractive_indices": [2.731, 2.731, 2.866], "birefringence": 0.135, "reflectance_below_the_gap": 0.221, "electronic_polarisability_Å3_per_formula_unit": 26.0, "static_permittivity_tensor": [[26.5, 0, 0], [0, 15.8, 0], [0, 0, 21.0]], "electronic_permittivity_tensor": [[8.21, 0, 0], [0, 7.46, 0], [0, 0, 7.46]], "born_charges_e": [{"site": "Ag", "mean": 1.08, "tensor": [[1.01, 0, 0], [0, 1.16, 0], [0, 0, 1.07]]}, {"site": "In", "mean": 3.39, "tensor": [[2.7, 0, 0], [0, 3.82, 1.5], [0, 1.47, 3.64]]}, {"site": "Hf", "mean": 5.46, "tensor": [[7.12, 0, 1.35], [0, 3.91, 0], [0.72, 0, 5.36]]}, {"site": "S1", "mean": -2.69, "tensor": [[-3.5, 0, 0], [0, -2.48, -0.33], [0, -0.25, -2.1]]}, {"site": "S2", "mean": -2.27, "tensor": [[-1.91, 0, -0.32], [0, -1.97, 0], [-0.21, 0, -2.93]]}], "infrared_active_frequencies_cm-1": [36, 44, 53, 57, 59, 70, 124, 130, 143, 166, 167, 174, 179, 212, 230, 266, 297, 307, 313, 347], "permittivity_that_each_adds": [0.66, 0.38, 0.96, 0.03, 0.21, 0.36, 0.61, 1.67, 1.81, 0.25, 1.23, 0.53, 2.31, 0.75, 0.96, 0.28, 0.27, 0.03, 0.07, 0.01], "other_optical_frequencies_cm-1": [50, 69, 74, 76, 80, 158, 180, 192, 197, 223, 239, 264, 268, 273, 273, 301, 316, 333, 363], "highest_polar_longitudinal_frequency_cm-1": 348}, "structure": {"cell": {"a": 7.488, "b": 7.605, "c": 11.055}, "sites": [["Ag", "4e", 0, 0.25, 0.6219], ["In", "4a", 0, 0, 0], ["Hf", "4c", 0.25, 0.25, 0.25], ["S", "8h", 0, 0.0212, 0.2471], ["S", "8i", 0.2347, 0.25, 0.0169]], "relaxed_in": "r²SCAN", "starting_structure": "a calculated one from the Alexandria database"}, "ground_state": {"method": "r²SCAN", "program": "dft", "energy_above_hull_meV_per_atom": 17, "magnetic_order": "none"}, "notes_on_the_results": {"notes": ["The k-mesh may be coarse for the vibrations. It wasn't refined further, since a small error in their forces would change the static permittivity by under 4%.", "The least direct gap is only 1.00 eV in r²SCAN, whose gaps are usually too narrow, so the electronic permittivity and the figures that grow with it may be too large. In our tests r²SCAN's ε∞ was 7% above measurement in GaAs, but 29% in Cu₂O, whose band edge has d states.", "Of the 13.4 that the ions add to the mean permittivity, 2.31 comes from the vibration at 179 cm⁻¹ (kinetic energy 79% S and 13% Hf), 1.81 from that at 143 cm⁻¹ (29% Hf, 27% S, 24% In and 20% Ag) and 1.67 from that at 130 cm⁻¹ (32% Hf, 31% Ag, 20% In and 17% S). The lowest vibration that adds 0.1 or more is at 36 cm⁻¹ (74% In and 18% Hf), and adds 0.66. The polar vibrations' mean frequency, weighted by what each adds and taken over inverse squares, is 91 cm⁻¹.", "The lowest optical vibration's kinetic energy is 74% In and 18% Hf, and the highest one's 100% S.", "The structure's symmetry forbids piezoelectricity."], "on_the_method": {"known_error": "In our tests against measurements, in r²SCAN, electronic permittivities over 5, in transition metals' compounds, were typically 16% too high (12 crystals), and static ones from 20 to 40 were 16% off (20, mostly measured at room temperature)."}}, "run_times": {"this_property": ["r²SCAN DFPT Γ-point phonons, permittivity and Born charges with their ground state (14 atoms, 72 k-points, 6×6×6 k-mesh for the density and further k-points of its own for the field's response): 3.5 min on 16 vCPUs (Intel Xeon)."]}}